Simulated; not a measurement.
{"formula": "C28H18N4O8Zn2", "space_group": "P-1", "property": "band gap under pressure", "method": {"name": "r²SCAN+rVV10, from cells of slightly less and more volume with the shape and atoms relaxed, at 0 K", "program": "dft", "known_error": "In our tests of r²SCAN on nine mostly stiff crystals without moments, the gap's dE/d ln V was on average 1.0 eV from the measured one and its dE/dP 7 meV per GPa, though a soft crystal's error per GPa can be many times that."}, "notes": ["The remaining notes are on the crystal's structure and ground state.", "The gap in r²SCAN+rVV10 is typically 20 to 30% too narrow, by our tests."], "caution": "Some of these results are doubtful; see the notes after them.", "structure": {"cell": {"a": 6.819, "b": 7.953, "c": 11.539, "alpha": 100.33, "beta": 96.25, "gamma": 97.45}, "sites": [["N", "2i", 0.1418, 0.394, 0.3458], ["N", "2i", 0.1293, 0.5855, 0.7683], ["H", "2i", 0.0732, 0.641, 0.3168], ["H", "2i", 0.0958, 0.1163, 0.33], ["H", "2i", 0.0717, 0.7348, 0.0709], ["H", "2i", 0.1356, 0.9965, 0.4838], ["H", "2i", 0.204, 0.6407, 0.5383], ["H", "2i", 0.244, 0.8571, 0.8132], ["H", "2i", 0.2852, 0.8494, 0.3144], ["H", "2i", 0.3345, -0.0061, 0.1056], ["H", "2i", 0.479, 0.2642, 0.3242], ["Zn", "2i", 0.342, 0.4881, 0.853], ["C", "2i", 0.0336, 0.5026, 0.2994], ["C", "2i", 0.0414, 0.2276, 0.3054], ["C", "2i", 0.0413, 0.8518, 0.0413], ["C", "2i", 0.1269, 0.7574, 0.7646], ["C", "2i", 0.1467, 0.144, 0.0187], ["C", "2i", 0.1876, -0.0045, 0.0597], ["C", "2i", 0.3008, 0.3009, 0.0432], ["C", "2i", 0.2953, 0.998, 0.4908], ["C", "2i", 0.324, 0.4463, 0.4243], ["C", "2i", 0.3342, 0.5799, 0.5217], ["C", "2i", 0.3262, 0.1899, 0.6911], ["C", "2i", 0.3784, 0.9151, 0.3961], ["C", "2i", 0.416, 0.0848, 0.5951], ["C", "2i", 0.4885, 0.3656, 0.4019], ["O", "2i", 0.1429, 0.1718, 0.6907], ["O", "2i", 0.2643, 0.4319, 1.0012], ["O", "2i", 0.4614, 0.2976, 0.1084], ["O", "2i", 0.4536, 0.301, 0.7674]], "relaxed_in": "r²SCAN+rVV10", "starting_structure": "a measured one from the Crystallography Open Database"}, "values": {"gap_slope_with_pressure_meV_per_GPa": -133, "gap_slope_with_log_volume_eV": 1.8, "least_direct_gap_slope_with_log_volume_eV": null, "hydrostatic_bulk_modulus_GPa": 13.5}, "ground_state": {"method": "r²SCAN+rVV10", "program": "dft", "energy_above_hull_meV_per_atom": 201, "band_gap_eV": 3.23, "magnetic_order": "none"}, "notes_on_the_results": {"notes": ["With 2% less and more volume (steps of 0.02 in ln V), and the shape and atoms relaxed, the pressure changes by +0.30 and −0.24 GPa, which is a bulk modulus of 13.5 GPa. Each 1% of volume changes a by 0.43%, b by 0.35% and c by 0.43%, and the angles too.", "The r²SCAN+rVV10 gap changes by −38 meV when squeezed and by +34 meV when stretched, so dE/d ln V is 1.80 eV and dE/dP is −132.9 meV per GPa.", "The least direct gap changes by −47 meV when squeezed and by +33 meV when stretched. Those make no single slope. The squeezed side alone gives a dE/d ln V of 2.34 eV and the stretched side 1.67, and neither counts as a result.", "The remaining notes are on the crystal's structure and ground state.", "Its volume ends 5% smaller than in the measured structure from which it began."]}, "run_times": {"this_property": ["r²SCAN+rVV10 relaxation in a fixed cell, 11 runs (60 atoms, 72 k-points): from 65 s (8 steps) to 2.8 min (10 steps) on 16 vCPUs, summing to 22 min.", "r²SCAN+rVV10 single point with band energies, 3 runs (60 atoms, 18 k-points, bands at 51 k-points): 20 to 48 s each on 16 vCPUs (Intel Xeon), summing to 1.8 min.", "Together these used 6.5 vCPU-hours."]}}